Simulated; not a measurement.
{"formula": "ZrTi6Mo2", "space_group": "P-3m1", "property": "magnetic ground state among collinear orders", "method": {"name": "r²SCAN", "program": "dft", "known_error": "On metals with no moment on V to Ni or in an f shell in our tests, it told rightly whether a magnet has a net moment or is an antiferromagnet in 4 of 7, gave moments to 7 of 18 that have no magnetic order, and made weak magnets' moments several times too large. Its competing phases and elements may have used any of our builds. Put on one zero, their energies agreed within 0.13 meV per atom in nine of ten, but about one magnetic run in fifty ended in another state."}, "notes": ["The moments are spins alone, and a site's is that within a sphere whose radius is about 0.4 of its atom's shortest bond.", "A label such as Ti1 counts that element's sites, in the structure's order.", "The polarisation is averaged over about 0.1 eV."], "caution": "Some of these results are doubtful; see the notes after them.", "structure": {"cell": {"a": 4.604, "c": 8.512}, "sites": [["Zr", "1a", 0, 0, 0], ["Ti", "2c", 0, 0, 0.3419], ["Ti", "2d", "1/3", "2/3", 0.1579], ["Ti", "2d", "1/3", "2/3", 0.7718], ["Mo", "2d", "1/3", "2/3", 0.4549]], "relaxed_in": "r²SCAN", "starting_structure": "a calculated one from the Alexandria database"}, "values": {"magnetic_order": "ferromagnetic", "kind_of_order_is_decided_in_this_method": false, "net_moment_μB_per_formula_unit": 1.71, "magnetisation_T": 0.13, "site_moments_μB": {"Zr": -0.15, "Ti1": 0.5, "Ti2": -0.15, "Ti3": 0.47, "Mo": -0.1}, "spin_polarisation_at_fermi_level_percent": 1, "list_of_orders": [{"order": "spins opposed in none of the Ti1–Ti1 pairs at 2.69 Å, all of the Ti2–Ti3 pairs at 2.72 Å and none at 3.29 Å", "energy_meV_per_magnetic_atom": -0.4}, {"order": "parallel spins", "energy_meV_per_magnetic_atom": 0}, {"order": "spins opposed in all of the Ti1–Ti1 pairs at 2.69 Å, none of the Ti2–Ti3 pairs at 2.72 Å and all at 3.29 Å (0.3 μB on Ti)", "energy_meV_per_magnetic_atom": 3.2}]}, "ground_state": {"method": "r²SCAN", "program": "dft", "energy_above_hull_meV_per_atom": 80}, "notes_on_the_results": {"notes": ["By their coarse meshes of k-points, the list's energies can be several meV off.", "The magnetic order is undecided, since the lowest states are too close to rank with confidence. One of them has opposed spins and no net moment, and the values are for another. DFT often gives a metal weak moments that the real one lacks, so this one's may not be real.", "This is the lowest state found from 19 collinear starts. The list's distances and energies, per magnetic atom, are from rougher runs with fewer k-points, on the structure relaxed from parallel spins. With the full k-points, and relaxed only where that promised a gain, the best other state lies 0.4 meV per magnetic atom higher. The list leaves out further states, from +4.6 up. The atoms that count as magnetic here are 2/3 of the Ti."]}}